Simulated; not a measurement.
{"formula": "Cu2CdSiTeSe3", "space_group": "Cm", "property": "orbital make-up of the electronic states", "method": {"name": "r²SCAN, with Löwdin's projections of the states", "program": "our DFT code", "known_error": "In our tests on 61 crystals, our DFT code and VASP agreed within 0.05 eV on a centre and 1 point on a share nine times in ten, but another choice of orbitals often changes a share by 10 to 60% of itself, and typically moves a centre by 0.1 eV, or by 0.3 for an early metal's d and 0.7 for a metal's p."}, "notes": ["Our DFT code projects the states on free atoms' orbitals, made orthogonal by Löwdin's method, and our own script averages over energy, so counts and shares are approximate.", "A shell's centre is the mean energy of the middle 80% of its filled states, over all its element's atoms, and its marks are the means around their 10% and 90% points. Its count includes its share of the bonds, so a formally empty shell has one too.", "In our tests against measurement (in arXiv:1505.05245 and arXiv:2007.11150), r²SCAN put the d states of Zn and Cd 1.6 to 3.2 eV too high.", "Energies are from the valence-band top, and states are counted down to −12 eV, or −17 for Cd 4d, Si 3p, Te 5s, Te 5p and Se 4p. A shell may have gaps between its marks, so its centre is a mean and needn't be a level. Weight in a distant band can pull a mark far out, and the centre too.", "The shares of the highest filled and the lowest empty state are means over any states that are degenerate with them. Those within 0.3 eV can differ, since a flatter band nearby can outweigh that state.", "These states are calculated without spin–orbit coupling, which would split Se 4p and Te 5p.", "The remaining notes are on the crystal's structure and ground state.", "r²SCAN puts Cu's and Ag's filled d levels too high, so such a compound's gap is typically 0.6 to 1.1 eV too narrow, and can close."], "caution": "Some of these results are doubtful; see the notes after them.", "values": {"filled_shells": {"Cu 3d": {"electrons_per_atom": 9.8, "centre_eV": -1.87, "lower_mark_eV": -3.5, "upper_mark_eV": -0.8}, "Cd 4d": {"electrons_per_atom": 10.0, "centre_eV": -9.07, "lower_mark_eV": -9.2, "upper_mark_eV": -8.8}, "Si 3p": {"electrons_per_atom": 2.3, "centre_eV": null, "lower_mark_eV": null, "upper_mark_eV": -2.2}, "Te 5s": {"electrons_per_atom": 1.8, "centre_eV": -11.68, "lower_mark_eV": -12.1, "upper_mark_eV": -6.5}, "Te 5p": {"electrons_per_atom": 4.6, "centre_eV": -3.13, "lower_mark_eV": -5.8, "upper_mark_eV": -0.6}, "Se 4p": {"electrons_per_atom": 4.8, "centre_eV": -3.77, "lower_mark_eV": -6.3, "upper_mark_eV": -1.0}}, "shares_within_0.3_eV_of_the_valence_band_top_percent": {"Cu 3d": 42, "Se 4p": 30, "Te 5p": 22, "Si 3p": 1, "the rest": 4}, "shares_within_0.3_eV_of_the_conduction_band_bottom_percent": {"Se 4p": 15, "Te 5p": 6, "Te 5s": 4, "Cu 3d": 4, "Si 3p": 2, "the rest": 68}, "shares_of_the_highest_filled_state_percent": {"Cu 3d": 40, "Se 4p": 32, "Te 5p": 25, "the rest": 2}, "shares_of_the_lowest_empty_state_percent": {"Se 4p": 10, "Te 5s": 6, "Te 5p": 4, "Cu 3d": 3, "Si 3p": 1, "the rest": 77}}, "structure": {"cell": {"a": 8.287, "b": 8.237, "c": 6.878, "beta": 126.03}, "sites": [["Cu", "4b", 0, 0.2373, 0], ["Cd", "2a", 0.4943, 0, 0.4776], ["Si", "2a", 0.9767, 0, 0.4798], ["Te", "2a", 0.3524, 0, 0.7599], ["Se", "2a", 0.8913, 0, 0.7448], ["Se", "4b", 0.3576, 0.2779, 0.2237]], "relaxed_in": "r²SCAN", "starting_structure": "a calculated one from the Open Quantum Materials Database"}, "ground_state": {"method": "r²SCAN", "program": "our DFT code", "energy_above_hull_meV_per_atom": 21, "magnetic_order": "none"}, "notes_on_the_results": {"notes": ["Part of Si 3p lies far down, among the s bands, which pull its lower mark down to −13.9 eV, and can pull its centre too, which comes out at −6.34 eV, so neither is given as a value.", "At the conduction-band bottom the band is so light that few k-points lie near it, so the shares within 0.3 eV of it may be off by 10 points.", "The rest of the states lies in shells that aren't named, such as most elements' outer s, or in no orbital, as between the atoms. At the conduction-band bottom it is so large that the named shells are a poor description. Most metals' empty p shells aren't projected on, so their neighbours' counts and shares take in part of that weight."]}, "run_times": {"this_property": ["Our DFT code, r²SCAN single point with density of states (8 atoms, 6×6×6 k-mesh, 1,210-point k-mesh for the density of states): 42 s on 16 vCPUs (AMD EPYC)."]}}